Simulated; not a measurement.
{"formula": "ScHf2TaCo8", "space_group": "R3m", "property": "relaxed structure and formation energy", "method": {"name": "r²SCAN", "program": "dft", "known_error": "On magnetic metals in our tests, it missed measured formation enthalpies by 0.08 eV per atom and volumes by 2% on average. Its competing phases and elements may have used any of our builds. Put on one zero, their energies agreed within 0.13 meV per atom in nine of ten, but about one magnetic run in fifty ended in another state."}, "notes": ["A learned potential took the relaxation's first steps, and DFT finished it. No distortion of lower symmetry was looked for, except any that an order of spins or orbitals brings, so the crystal may be unstable against one.", "The values with spin–orbit coupling rest on a further run, with no atom moved and the spins started along c. All the others leave it out.", "The hull is built from a list of measured and predicted phases of these elements, in the same method. Most of those were relaxed by a learned potential and then loosely by DFT, which in a few left the potential's cell as it was.", "In our tests the cohesive energies of 22 transition metals missed by 0.4 eV per atom on average, and a compound carries its elements' errors in proportion.", "The states at the Fermi level are averaged over about 0.1 eV.", "A label such as Hf1 counts that element's sites, in the structure's order.", "Our list of phases has no other structure of this formula, so none was compared.", "r²SCAN puts the magnetic metals Cr, Fe and Co too low in energy beside many of their compounds, so one that has been made can seem unstable, most of all where that element is among its competing phases. In our tests, the formation energies of CoSb, Co₂P, Zr₂Co, HfCo₂, FeGe, FeSi and Cr₃Si lay about 0.1 to 0.2 eV per atom above measured ones, but those of Pt's alloys with Cr or Fe (CrPt₃, FePt, FePt₃ and Fe₃Pt) lay about as far below.", "r²SCAN can give a metal moments that are too large, or that the real one lacks, and can choose the wrong order."], "values": {"formation_energy_eV_per_atom": -0.208, "energy_above_hull_meV_per_atom": 50, "cohesive_energy_eV_per_atom": 5.42, "band_gap_eV": 0.0, "states_at_fermi_level_per_eV_per_atom": 0.52, "unenhanced_sommerfeld_coefficient_mJ_per_K2_per_mol_of_atoms": 1.23, "density_g_per_cm3": 10.91, "volume_Å3_per_atom": 13.37, "magnetic_order": "ferromagnetic", "kind_of_order_is_decided_in_this_method": true, "net_moment_μB_per_formula_unit": 8.35, "formation_energy_with_spin_orbit_eV_per_atom": -0.212, "band_gap_with_spin_orbit_eV": 0.0, "states_at_fermi_level_with_spin_orbit_per_eV_per_atom": 0.53, "dimensions_of_bonding": 3, "is_polar": true, "nearest_neighbours_Å": {"Co–Co": 2.41, "Ta–Co": 2.79, "Sc–Co": 2.8, "Hf–Co": 2.82}, "neighbours": {"Sc": "12 Co (3 at 2.80, 3 at 2.83 and 6 at 2.84 Å), 3 Ta at 2.94 Å and 1 Hf at 2.96 Å", "Hf1": "12 Co (6 at 2.83, 3 at 2.84 and 3 at 2.88 Å), 1 Sc at 2.96 Å and 3 Hf at 2.99 Å", "Hf2": "12 Co (6 at 2.82, 3 at 2.85 and 3 at 2.89 Å), 1 Ta at 2.96 Å and 3 Hf at 2.99 Å", "Ta": "12 Co (3 at 2.79, 3 at 2.83 and 6 at 2.85 Å), 3 Sc at 2.94 Å and 1 Hf at 2.96 Å", "Co1": "6 Co at 2.41 Å, 3 Ta at 2.83 Å and 3 Sc at 2.83 Å [icosahedron]", "Co2": "6 Co at 2.43 Å and 6 Hf (3 at 2.84 and 3 at 2.85 Å) [icosahedron]", "Co3": "6 Co (3 at 2.41 and 3 at 2.43 Å), 1 Sc at 2.80 Å, 3 Hf (2 at 2.82 and 1 at 2.88 Å) and 2 Ta at 2.85 Å [icosahedron]", "Co4": "6 Co (1 at 2.41, 2 at 2.42 and 3 at 2.43 Å), 1 Ta at 2.79 Å, 3 Hf (2 at 2.83 and 1 at 2.89 Å) and 2 Sc at 2.84 Å [icosahedron]"}, "lowest_mixture_of_other_formulas": [{"formula": "Hf6Co23", "space_group": "Fm-3m", "share_of_atoms": 0.452, "formation_energy_eV_per_atom": -0.211, "structure_is_from": "the Materials Project"}, {"formula": "ScCo2", "space_group": "Fd-3m", "share_of_atoms": 0.206, "formation_energy_eV_per_atom": -0.275, "structure_is_from": "the Materials Project"}, {"formula": "ScHf5Co6", "space_group": "Immm", "share_of_atoms": 0.176, "formation_energy_eV_per_atom": -0.409, "structure_is_by_analogy": true}, {"formula": "TaCo", "space_group": "Pm-3m", "share_of_atoms": 0.167, "formation_energy_eV_per_atom": -0.207, "structure_is_from": "the Materials Project"}], "energy_above_that_mixture_meV_per_atom": 50}, "structure": {"cell": {"a": 4.842, "c": 23.708}, "sites": [["Sc", "3a", 0, 0, 0], ["Hf", "3a", 0, 0, 0.1249], ["Hf", "3a", 0, 0, 0.503], ["Ta", "3a", 0, 0, 0.6278], ["Co", "3a", 0, 0, 0.3136], ["Co", "3a", 0, 0, 0.8135], ["Co", "9b", 0.1662, 0.8338, 0.8975], ["Co", "9b", 0.167, 0.833, 0.3963]], "relaxed_in": "r²SCAN", "before_relaxation": {"source": "a calculated one, made by putting other elements into a structure from the Materials Project or the Crystallography Open Database and relaxing it with the learned potential PET-OMat", "space_group": "R3m", "cell": {"a": 4.82, "c": 23.627}, "sites": [["Sc", "3a", 0, 0, 0], ["Hf", "3a", 0, 0, 0.1255], ["Hf", "3a", 0, 0, 0.5039], ["Ta", "3a", 0, 0, 0.6278], ["Co", "3a", 0, 0, 0.3141], ["Co", "3a", 0, 0, 0.8139], ["Co", "9b", 0.1663, 0.8337, 0.8978], ["Co", "9b", 0.1665, 0.8335, 0.3968]]}}, "notes_on_the_results": {"notes": ["The formation energy is relative to hcp Sc (ferromagnetic in r²SCAN, unlike the real metal; the moments lower that metal by about 40 meV per Sc atom), hcp Hf, bcc Ta and ferromagnetic fcc Co (lower in r²SCAN than its usual form)."]}, "run_times": {"relaxation_and_ground_state": ["The learned potential PET-OMat, first guess at the structure, which DFT may not use (12 atoms): 13 s on 4 vCPUs (AMD EPYC).", "r²SCAN single point, 3 runs (12 atoms, spin-polarised): from 26 s (64 k-points) to 1.9 min (256 k-points, light settings) on 4 vCPUs (AMD EPYC), summing to 3.5 min.", "r²SCAN single point (12 atoms, 256 k-points, spin-polarised, light settings): 2.8 min on 16 vCPUs (AMD EPYC).", "r²SCAN relaxation, 4 runs (spin-polarised): from 26 s (12 atoms, 256 k-points, 5 steps) to 97 s (12 atoms, 256 k-points, 6 steps) on 16 vCPUs (AMD EPYC), summing to 3.3 min.", "r²SCAN single point, 8 runs (12 atoms, 256 k-points, light settings): from 16 s to 36 s (spin-polarised) on 4 vCPUs (AMD EPYC), summing to 3.7 min.", "r²SCAN single point, 14 runs (spin-polarised): from 22 s (12 atoms, 500 k-points) to 81 s (24 atoms, 128 k-points, light settings) on 16 vCPUs (AMD EPYC), summing to 9.0 min.", "r²SCAN single point with band energies (12 atoms, 784 k-points, bands at 154 k-points, spin-polarised): 57 s on 16 vCPUs (AMD EPYC).", "r²SCAN single point with density of states (12 atoms, 108 k-points, 864-point k-mesh for the density of states, spin-polarised): 19 s on 16 vCPUs (AMD EPYC).", "r²SCAN+SOC single point with density of states (12 atoms, 108 k-points, 864-point k-mesh for the density of states): 67 s on 16 vCPUs (AMD EPYC).", "Together these used 5.1 vCPU-hours."]}}